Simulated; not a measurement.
{"film": "amorphous InGaZnO₄ (cooled at 270 K/ps)", "defect": "one added H", "method": "Plane-wave PAW DFT in VASP 6.6.1, with the potentials In_d, Ga_d_GW, Zn, O and H, at 450 eV, in a periodic amorphous cell of about 72 metal atoms, made self-consistent at the one k-point (¼, ¼, ¼). Each run begins with a rough one in PBEsol, which in a charged cell gives a BRMIX warning, as it starts from neutral atoms. Every run is a single point at a structure that r²SCAN relaxed in our DFT code, in a cell that a learned potential had quenched. A defect's structure is a minimum from a search about one site. It needn't be the lowest there, nor its charge the stable one. The cell has one defect for about 100 O, and a uniform background cancels any charge. Its O are matched to the perfect film's by the least movement, which also names any vacant site, and a distance from the defect is from the nearest of that site and its H. r²SCAN and LAK are meta-GGAs, and HSE06 is a screened hybrid. A quadrupole coupling, as NMR sees it, is C_Q = eQV_zz/h, where V_zz is the largest principal value in size of the electric field gradient at the nucleus, with the atoms at rest and no spin. η is that tensor's asymmetry, from 0 to 1, and near 1 the sign of C_Q means little. Q is 2.85783 for ²H, −25.58 for ¹⁷O, 772 for ¹¹⁵In, 107 for ⁷¹Ga and 122 for ⁶⁷Zn, in mb (Pyykkö, Mol. Phys. 116, 1328, 2018), the last good to 8%. The cores are frozen, so their polarisation is left out. The atoms described are any H, any hydroxyl's O, the nearest metal to any H on metal and, where electrons are trapped, the nearby metal or pair of metals whose spheres gain most s electrons in r²SCAN. Beside an H, those must also match the metals that hold the electrons in our DFT code. If that leaves no O or no metal, the most changed one is added, which is that within 4 Å whose 1s level the defect moves most, up or down. In, Ga and Zn count as bonded to O within 2.65, 2.35 and 2.5 Å, and to H within 2.45, 2.2 and 2.25, and H to O within 1.3.", "film's_making": "The film is modelled by 8 cubic, periodic and stoichiometric cells of 168 atoms, with no surface and no hydrogen of their own. A learned potential cooled each from a melt, at 270 K/ps from 1,900 to 700 K, at no pressure. r²SCAN relaxed the cells to zero pressure, though a cube keeps a shear stress of about 1 GPa, and aged them: it put a vacancy (neutral, and +2) or a proton at each O, or a hydride beside each metal atom, relaxed, undid that and relaxed again, and kept any form that was over 0.04 eV lower with no O–O or metal–metal bond. A wider search can still find lower ones. A sputtered or ALD film isn't made so, and its structure may differ.", "known_errors": "Against PySCF's r²SCAN with all electrons in 11 small molecules, the gradients at In, Ga and Zn were on average 10 to 12% too small with the usual potentials, and 2 to 4% with semicore ones, which free the next s and p shells. With either they were about 4% too small at O, and 3% too large at H. In four cells of amorphous InGaZnO₄, semicore potentials raised In's by 10%, Ga's by 9% and Zn's by 4%. No value here is corrected for that. In five defects' cells with the usual potentials, a cutoff of 600 eV or four k-points moved an element's in r²SCAN by under 1% on average. No larger cell was tried, and no second code has repeated a film.", "lab_check": "Against seven measured couplings of Zn, Ga and O in crystalline oxides and hydroxides, r²SCAN's median miss was 20%, which misses our bar of 15%, LAK's 20% and HSE06's 18%. r²SCAN's were 20 to 26% too small at three Ga, 43% at the one Zn, and up to 17% too large at three O. With semicore potentials, which we tried afterwards, its median miss was 18%. We found none at In or H, or in a film.", "series": "Quadrupole couplings: added H atoms in amorphous InGaZnO₄ (cooled at 270 K/ps)", "cell": {"name": "cell 8, site 107", "atoms_with_no_defect": "In24 Ga24 Zn24 O96", "side_Å": 12.96, "film's_density_g/cm³": 5.75}, "charge": "−1", "hydrogen_is": "H on metal", "atoms_within_4_Å_of_the_defect_or_described_below,_by_their_numbers_in_this_cell,_xyz_in_Å": "H 168: 0.00 0.00 0.00; Zn 51: 1.03 1.26 -0.17; Zn 69: -0.07 -1.23 1.30; O 116: -2.19 -0.88 1.05; In 2: -2.27 -1.11 -1.02; O 141: 1.88 0.52 -1.92; O 107: 1.55 -0.24 2.30; O 77: -0.99 -2.73 -1.01; Zn 49: 0.35 0.78 -3.06; O 79: 0.41 3.16 -0.38; O 117: -1.30 -0.46 -2.91; O 102: 1.25 -2.81 1.21; O 83: 2.78 1.72 0.56; O 75: 0.03 2.41 2.38; O 76: -3.21 0.90 -1.02; Zn 56: 3.30 0.09 1.44; Ga 46: 1.19 1.34 3.23; O 127: 3.47 -1.32 0.06; Ga 24: 3.34 -0.57 -1.58; O 157: -0.88 2.32 -2.88; Zn 61: -0.22 -2.63 -2.77; O 90: -0.39 -2.33 3.06; In 18: -3.69 0.54 1.12", "about_this_form": ["This form is a minimum in r²SCAN, but not in HSE06. Relaxing it in HSE06 in our DFT code led to another structure, with a move of 0.9 Å. All values here, HSE06's included, are at r²SCAN's structure.", "This form came from a search for H on metal, which usually isn't the lowest at this charge: in r²SCAN a hydroxyl beside a metal–metal bond is often lower."], "nuclei": [{"nucleus": "²H of atom 168", "is": "an H on metal", "neighbours_(and_how_many_O_each_metal_has)": "Zn at 1.64 Å (3 O), Zn at 1.79 Å (4 O); nearest O at 2.58 and 2.74 Å", "C_Q_MHz": {"r²SCAN": 0.062, "LAK": 0.064, "HSE06": 0.064}, "η": {"r²SCAN": 0.42, "LAK": 0.43, "HSE06": 0.43}}, {"nucleus": "¹⁷O of atom 75", "is": "the most changed O within 4 Å", "neighbours_(and_how_many_O_each_metal_has)": "Ga at 1.78 Å (4 O), Ga at 1.79 Å (4 O)", "from_the_defect_Å": 3.39, "in_the_perfect_film": "Ga at 1.83 Å (4 O), Ga at 1.84 Å (4 O), Zn at 2.03 Å (4 O)", "moved_from_there_Å": 0.61, "in_the_perfect_film_in_r²SCAN": {"C_Q_MHz": 4.25, "η": 0.71}, "C_Q_MHz": {"r²SCAN": -5.68, "LAK": -5.32, "HSE06": -5.92}, "η": {"r²SCAN": 0.48, "LAK": 0.5, "HSE06": 0.47}}, {"nucleus": "⁶⁷Zn of atom 51", "is": "the nearest metal to an H on metal", "neighbours": "O at 1.95, 2.01 and 2.08 Å; H at 1.64 Å; nearest metal Zn at 3.01 Å", "from_the_defect_Å": 1.64, "in_the_perfect_film": "O at 1.92, 1.97, 2.03 and 2.07 Å; nearest metal Ga at 2.77 Å", "moved_from_there_Å": 0.36, "in_the_perfect_film_in_r²SCAN": {"C_Q_MHz": 20.7, "η": 0.93}, "C_Q_MHz": {"r²SCAN": -21.9, "LAK": -22.3, "HSE06": -22.9}, "η": {"r²SCAN": 0.79, "LAK": 0.79, "HSE06": 0.75}}], "other_atoms_within_4_Å": {"columns": "the atom (and its neighbours), its distance from the defect in Å, C_Q in MHz in the perfect film in r²SCAN, the same here in r²SCAN, LAK and HSE06, and η here in r²SCAN", "rows": ["Zn 69 (4 O and 1 H, was 4 O) 1.79 -22.0 17.3 17.8 17.9 0.64", "O 116 (In2Zn) 2.58 5.88 5.63 5.15 5.91 0.71", "In 2 (5 O) 2.72 77 184 182 195 0.67", "O 141 (GaZn3, was GaZn2) 2.74 4.22 -3.87 -3.67 -4.06 0.18", "O 107 (GaZn3) 2.78 -1.54 -1.53 -1.44 -1.62 0.56", "O 77 (InGaZn) 3.07 4.32 4.31 4.03 4.48 0.80", "Zn 49 (4 O) 3.18 26.4 27.3 27.9 27.5 0.47", "O 79 (Ga2Zn) 3.21 3.38 4.57 4.25 4.75 0.44", "O 117 (In2GaZn2, was In2GaZn) 3.22 -2.40 2.63 2.61 2.64 0.40", "O 102 (Ga2Zn) 3.31 4.60 4.81 4.55 4.99 0.86", "O 83 (GaZn2) 3.32 4.55 4.98 4.71 5.13 0.77", "O 76 (In4, was In4Zn) 3.49 3.94 5.98 5.50 6.31 0.21", "Zn 56 (4 O) 3.60 -16.2 -15.7 -15.8 -16.3 0.32", "Ga 46 (4 O) 3.69 17.6 17.8 17.8 18.5 0.70", "O 127 (Ga2Zn) 3.72 4.35 5.15 4.73 5.35 0.71", "Ga 24 (4 O) 3.74 -10.5 20.4 20.4 21.1 0.32", "O 157 (In2GaZn, was InGaZn) 3.80 3.26 3.23 3.01 3.38 0.21", "Zn 61 (4 O, was 3 O) 3.82 46.0 46.5 47.3 47.0 0.25", "O 90 (Ga2Zn2) 3.86 -2.94 -2.86 -2.71 -3.01 0.58", "In 18 (5 O) 3.90 212 -232 -229 -249 0.38"]}, "run_times": ["r²SCAN ground state, with core levels and field gradients, in VASP, 2 runs (168 to 169 atoms): 554 to 765 s each on 16 vCPUs (AMD EPYC, Intel Xeon).", "LAK ground state, with core levels and field gradients, in VASP (169 atoms): 908 s on 16 vCPUs (Intel Xeon).", "HSE06 ground state, with core levels and field gradients, in VASP (169 atoms): 3,770 s on 16 vCPUs (AMD EPYC)."]}